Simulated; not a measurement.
{"formula": "MgSe", "space_group": "F-43m", "property": "phonon-limited carrier mobility", "of": {"carriers": "electrons"}, "method": {"name": "Iterated Boltzmann equation with all phonons and electron–phonon matrix elements in PBEsol at the structure given, dipoles and quadrupoles included, on bands that our own script fitted to HSE06's, without spin–orbit coupling", "program": "ABINIT 10.8.3, and our DFT code for HSE06's bands", "known_error": "It leaves out defects, dopants and two-phonon scattering, and in our tests on ten mobilities it gave 0.7 to 3.2 times the measured value, and typically 1.7 times."}, "notes": ["The remaining notes are on the crystal's structure and ground state.", "The gap in r²SCAN+rVV10 is typically 20 to 30% too narrow, by our tests."], "caution": "Some of these results are doubtful; see the notes after them.", "values": {"drift_mobility_300K_cm2_per_V_s": 330, "weighted_mobility_300K_cm2_per_V_s": 31, "diffusion_coefficient_300K_cm2_per_s": 8.5, "momentum_relaxation_time_300K_fs": 40, "acoustic_branches_share_of_resistance_to_nearest_5_percent": 10, "conductivity_mass_300K_in_electron_masses": 0.22, "density_of_states_mass_of_all_valleys_300K_in_electron_masses": 0.21, "effective_density_of_states_300K_1e19_per_cm3": 0.24, "modelled_seebeck_coefficient_at_1e18_per_cm3_300K_microvolt_per_K": -250, "modelled_highest_power_factor_300K_microwatt_per_cm_K2": 3.5, "electronic_permittivity": 4.2, "static_permittivity": 6.7, "highest_phonon_energy_meV": 43}, "structure": {"cell": {"a": 5.929}, "sites": [["Mg", "4a", 0, 0, 0], ["Se", "4c", 0.25, 0.25, 0.25]], "relaxed_in": "r²SCAN+rVV10", "starting_structure": "a calculated one from the Open Quantum Materials Database"}, "ground_state": {"method": "r²SCAN+rVV10", "program": "our DFT code", "energy_above_hull_meV_per_atom": 24, "magnetic_order": "none"}, "notes_on_the_results": {"notes": ["The electrons lie in one valley at Γ.", "The permittivities are PBEsol's, with its gap widened by 1.14 eV, as much as HSE06 widens it between PBEsol's edges. 1/ε∞ − 1/ε₀, together with the polar phonons' energy, sets how strongly those of long wavelength scatter. At shorter wavelengths the scattering keeps more of PBEsol's own screening.", "The Seebeck coefficient and the power factor are from a model with these carriers alone, in which the conductivity is a power of the energy, fitted to the Boltzmann equation's solution. The power factor is the highest within the doping that the model covers, at about 3 × 10¹⁸ per cm³. The model leaves out scattering by dopants, screening by their carriers, and phonon drag. In our tests on 19 samples of seven crystals, within the doping that it covers, it gave 0.3 to 1.4 times the measured Seebeck coefficients, and typically 0.8 times. It gave 1.2 to 6 times four measured power factors. Whether a crystal with so wide a gap can be doped that far isn't calculated. With a third as many wavevectors the power factor is 12% higher.", "With PBEsol's own bands (conductivity mass 0.2 mₑ) and electronic permittivity (4.8), the mobility would be about 1.4 times as high. With a third as many wavevectors for the carriers, the mobility is 14% higher, so a finer mesh would probably lower it further.", "The remaining notes are on the crystal's structure and ground state.", "The crystal lies 24 meV per atom above another structure of this formula, a measured one (COD 9008673) in space group Fm-3m."]}, "run_times": {"this_property": ["ABINIT, PBEsol search for band valleys with its ground state (2 atoms): 30 s on 32 vCPUs (AMD EPYC).", "ABINIT, PBEsol DFPT electron–phonon coupling with its ground state and iterative Boltzmann mobilities (2 atoms, 4×4×4 q-mesh, k-meshes up to 108×108×108 near the band edge): 8.1 min on 32 vCPUs (AMD EPYC)."]}}